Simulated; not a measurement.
{"formula": "V3NiPt4", "space_group": "Pmmm", "property": "plasma frequency and Fermi velocity", "method": {"name": "r²SCAN", "program": "The DFT code and BoltzTraP2 26.3.1", "known_error": "In our tests on 28 metals, its plasma frequencies missed the measured ones by 13% in the median and were mostly too high, most of all in the magnets Fe and FeSn, at 1.7 and 2.6 times the measured."}, "notes": ["BoltzTraP2 interpolated the bands from 1024 irreducible k-points. The sums over the Fermi surface are at 300 K, without spin–orbit coupling. The plasma frequency is Drude's, unscreened. All electrons are taken to have one mean free path λ, which isn't calculated. Correlations that make electrons heavier are left out.", "These are the figures of the magnetic order that is given, and can change much with that order.", "The remaining notes are on the crystal's structure and ground state.", "r²SCAN can give a metal moments that are too large, or that the real one lacks, and can choose the wrong order.", "r²SCAN's large moments on V made several metals' volumes over 5% too large in our tests."], "caution": "The crystal's structure or ground state is in some doubt; see the notes after the results.", "structure": {"cell": {"a": 3.835, "b": 3.8, "c": 7.681}, "sites": [["V", "1a", 0, 0, 0], ["V", "2s", 0.5, 0, 0.2531], ["Ni", "1c", 0, 0, 0.5], ["Pt", "1f", 0.5, 0.5, 0], ["Pt", "1h", 0.5, 0.5, 0.5], ["Pt", "2r", 0, 0.5, 0.251]], "relaxed_in": "r²SCAN", "starting_structure": "a calculated one from the Alexandria database"}, "values": {"plasma_frequency_eV": 2.77, "rms_fermi_velocity_1e5_m_per_s": 2.32, "resistivity_times_mean_free_path_1e-16_ohm_m2": 16.9, "lowest_plasma_frequency_eV": 2.61, "highest_plasma_frequency_eV": 2.89, "resistivity_times_mean_free_path_along_best_axis_1e-16_ohm_m2": 14.9, "resistivity_times_mean_free_path_along_worst_axis_1e-16_ohm_m2": 20.3}, "ground_state": {"method": "r²SCAN", "program": "dft", "energy_above_hull_meV_per_atom": 55, "magnetic_order": "antiferromagnetic"}, "notes_on_the_results": {"notes": ["The plasma frequency is 2.89 eV along a, 2.81 along b and 2.61 along c, with a root mean square of 2.77. On their own k-mesh, these sums have 0.77 states per eV and atom at the Fermi level.", "The resistivity times λ is 14.9 × 10⁻¹⁶ Ω m² along a, 16.3 along b and 20.3 along c, with a harmonic mean of 16.9.", "The remaining notes are on the crystal's structure and ground state.", "In its magnetic order, a distortion shifts atoms by up to 0.03 Å, which is averaged out in the structure that is given."]}, "run_times": {"this_property": ["r²SCAN single point with band energies, 10 runs (16 atoms, 400 k-points, spin-polarised): from 54 s (bands at 70 k-points) to 3.8 min (bands at 341 k-points) on 16 vCPUs, summing to 21 min.", "BoltzTraP2, band interpolation and Boltzmann transport, 4 runs (16 atoms): from 9 s (26 bands, 70 irreducible k-points) to 14 s (30 bands, 1,024 irreducible k-points) on 4 vCPUs (AMD EPYC), summing to 44 s.", "Together these used 5.5 vCPU-hours."]}}